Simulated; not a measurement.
{"formula": "C7H11LaN10O6", "space_group": "I2_12_12_1", "property": "band gap under pressure", "method": {"name": "r²SCAN+rVV10, from cells of slightly less and more volume with the shape and atoms relaxed, at 0 K", "program": "dft", "known_error": "In our tests of r²SCAN on nine mostly stiff crystals without moments, the gap's dE/d ln V was on average 1.0 eV from the measured one and its dE/dP 7 meV per GPa, though a soft crystal's error per GPa can be many times that."}, "notes": ["The remaining notes are on the crystal's structure and ground state.", "The gap in r²SCAN+rVV10 is typically 20 to 30% too narrow, by our tests."], "caution": "Some of these results are doubtful; see the notes after them.", "structure": {"cell": {"a": 8.958, "b": 12.958, "c": 12.53}, "sites": [["La", "4c", 0, 0.25, 0.2146], ["C", "4a", 0.1553, 0, 0.25], ["C", "4a", 0.3205, 0, 0.25], ["C", "4b", 0.25, 0.2274, 0], ["C", "4b", 0.25, 0.3393, 0], ["C", "4b", 0.25, 0.5444, 0], ["C", "8d", 0.1632, 0.4889, 0.0713], ["O", "4b", 0.25, 0.843, 0], ["O", "4c", 0, 0.25, 0.4173], ["O", "8d", 0.0899, 0.0832, 0.2715], ["O", "8d", 0.2339, 0.2798, 0.7238], ["N", "8d", 0.0447, 0.45, 0.7406], ["N", "8d", 0.0952, 0.0837, 0.7341], ["N", "8d", 0.1628, 0.1691, 0.0613], ["N", "8d", 0.1633, 0.3856, 0.0725], ["N", "8d", 0.1977, 0.0719, 0.0365], ["H", "4b", 0.25, 0.6279, 0], ["H", "8d", 0.0797, 0.2212, 0.4614], ["H", "8d", 0.0914, 0.473, 0.3712], ["H", "8d", 0.2427, 0.1107, 0.5605], ["H", "8d", 0.1702, 0.2179, 0.7258], ["H", "8d", 0.171, 0.3418, 0.7313]], "relaxed_in": "r²SCAN+rVV10", "starting_structure": "a measured one from the Crystallography Open Database"}, "values": {"gap_slope_with_pressure_meV_per_GPa": -42.4, "gap_slope_with_log_volume_eV": 0.75, "least_direct_gap_slope_with_log_volume_eV": 0.51, "hydrostatic_bulk_modulus_GPa": 17.7}, "ground_state": {"method": "r²SCAN+rVV10", "program": "dft", "energy_above_hull_meV_per_atom": 209, "band_gap_eV": 3.86, "magnetic_order": "none"}, "notes_on_the_results": {"notes": ["With 2% less and more volume (steps of 0.02 in ln V), and the shape and atoms relaxed, the pressure changes by +0.35 and −0.36 GPa, which is a bulk modulus of 17.7 GPa. Each 1% of volume changes a by −0.02%, b by 0.15% and c by 0.87%.", "The r²SCAN+rVV10 gap changes by −17 meV when squeezed and by +13 meV when stretched, so dE/d ln V is 0.75 eV and dE/dP is −42.4 meV per GPa.", "The least direct gap changes by −11 meV when squeezed and by +9 meV when stretched, so its dE/d ln V is 0.51 eV and its dE/dP is −28.9 meV per GPa.", "Its elastic constants didn't settle whether the structure is mechanically stable, and these results are for it with its symmetry kept.", "A slope of under 1 eV in the volume is within the method's error, so even its sign is unsure."]}, "run_times": {"this_property": ["r²SCAN+rVV10 relaxation in a fixed cell, 6 runs (70 atoms, 48 k-points): from 33 s (2 steps) to 1.9 min (8 steps) on 16 vCPUs, summing to 8.2 min.", "r²SCAN+rVV10 single point with band energies, 3 runs (70 atoms, 16 k-points, bands at 12 k-points): 14 to 18 s each on 16 vCPUs (AMD EPYC), summing to 50 s.", "Together these used 2.4 vCPU-hours."]}}